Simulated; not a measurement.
{"formula": "SrCa2BiN", "space_group": "P4/mmm", "property": "point defect", "of": {"defect": "Li on Sr's site"}, "method": {"name": "HSE06 supercell at one k-point, with the atoms held where r²SCAN+rVV10 left them after a search in PBEsol, and corrected for its size", "program": "VASP 6.6.1, with our DFT code for the band gap and the permittivities, and pydefect 0.10.1 for the correction"}, "notes": ["Only the nearest neighbours are listed, so longer bonds may be left out.", "A shallow level's depth isn't the hybrid's own, since the model takes its mass and permittivity from the study in r²SCAN.", "The remaining notes are on the crystal's structure and ground state.", "The ground state's two gaps alone don't show whether spin–orbit coupling has inverted the bands.", "Without spin–orbit coupling, the gap in r²SCAN+rVV10 of a compound of Pb, Bi or Po can be far wider than the real one, as it is in PbTe and Bi₂Te₃.", "With spin–orbit coupling a gap in r²SCAN+rVV10 is usually too narrow, unless the bands are inverted, so it needn't be nearer the real one than the gap without."], "caution": "Some of these results are doubtful; see the notes after them.", "structure": {"cell": {"a": 4.905, "c": 5.155}, "sites": [["Sr", "1a", 0, 0, 0], ["Ca", "2e", 0, 0.5, 0.5], ["Bi", "1c", 0.5, 0.5, 0], ["N", "1b", 0, 0, 0.5]], "relaxed_in": "r²SCAN+rVV10", "starting_structure": "a calculated one from the Alexandria database"}, "values": {"host_band_gap_eV": 0.83, "stable_charges": [0, -1], "transition_levels": [{"charges": "0/-1", "above_valence_band_eV": 0.0, "below_conduction_band_eV": 0.83, "kind": "shallow acceptor"}]}, "ground_state": {"method": "r²SCAN+rVV10", "program": "our DFT code", "energy_above_hull_meV_per_atom": 20, "magnetic_order": "none"}, "notes_on_the_results": {"notes": ["Charges from +1 to −1 were calculated, in a supercell of 50 atoms whose images lie 11.1 Å apart. There, at one mean-value k-point, away from Γ, VASP relaxed ten defect structures with PBEsol, and then, with r²SCAN+rVV10, the best at each charge that the defect held. A relaxation stops, often at its first step in the second functional, once it is predicted to gain under 4 meV more in the first or 8 meV in the second, and that gain is counted. One that runs out of steps may have up to 50 meV left. The size correction (after Kumagai and Oba) uses a static permittivity of 24 to 31 by axis, from our DFT code's perturbation theory with r²SCAN. That functional gives this crystal a direct gap of only 0.51 eV, so the permittivity is a rough one, from a coarse k-mesh that avoids the points of high symmetry.", "VASP then ran HSE06 on two of the defect's structures and on the perfect cell, with the atoms held. Those are the states that were stable in r²SCAN or might become so, and the hybrid hasn't tested any other charge. The valence-band top is the perfect cell's highest level, moved by r²SCAN's step from its k-point to the true top, and the gap of 0.8 eV is HSE06's by our DFT code. These values leave out spin–orbit coupling, which narrows the ground state's gap by 0.30 eV.", "As the Fermi level rises through the gap, the defect's charge goes from 0 to −1. (0/−1) is shallow: no deeper state of its hole was found, and a hydrogen-like model with a calculated band mass of 0.22 free-electron masses binds it by under 0.01 eV. No positive state was found to be stable in the gap.", "Counting from the valence-band top, the study from r²SCAN+rVV10's energies, in the same gap, has (0/−1) shallow, under 0.01 eV from the valence-band top by a hydrogen-like model.", "At a charge of −1, it has 2 N at 2.46 to 2.59 Å and 4 Bi at 3.46 Å, where Sr had 2 N at 2.58 Å and 4 Bi at 3.47 Å.", "In HSE06 some of the charge is in a band at a charge of 0, so that state is left out.", "These further numbers aren't settled. A state at a charge of 0 isn't counted, since some of the charge is in a band. If it is counted, then by HSE06's own states, at 0 and −1, (0/−1) lies 0.21 eV inside the valence band. The energy of so spread a hole depends on the cell. At its one k-point, the perfect crystal's highest filled level lies 0.41 eV below the valence-band top, and the hole gains up to 0.11 eV by exchange with itself."], "on_the_method": {"known_error": "Only two deep acceptors' levels were checked, which were 0.06 and 0.13 eV deeper than measured."}}, "run_times": {"this_property": ["Our DFT code, r²SCAN single point, 2 runs (5 atoms): 6 s (5×5×5 k-mesh) and 8 s (320 k-points) on 4 vCPUs (AMD EPYC).", "Our DFT code, r²SCAN single point with band energies, 2 runs (5 atoms, 192 k-points): 6 s (bands at 3 k-points) and 10 s (bands at 113 k-points) on 4 vCPUs (AMD EPYC).", "Our DFT code, HSE06 single point (5 atoms, 128 k-points): 16 s on 16 vCPUs (Intel Xeon).", "Our DFT code, r²SCAN single point with band energies (5 atoms, 216 k-points, bands at 4 k-points): 5 s on 4 vCPUs (Intel Xeon).", "Our DFT code, r²SCAN DFPT permittivity and Born charges with their ground state (5 atoms, 5×5×5 k-mesh): 3.0 min on 4 vCPUs (Intel Xeon).", "Our DFT code, r²SCAN DFPT Γ-point phonons with their ground state (5 atoms, 5×5×5 k-mesh): 9.0 min on 4 vCPUs (Intel Xeon).", "pydefect, finite-size charge corrections, 10 runs: 2 to 3 s each on 4 vCPUs (AMD EPYC), summing to 26 s.", "Its runs, timed or not, include those on the perfect crystal, and the semilocal search for the defect's structures."]}}